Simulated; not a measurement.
{"film": "amorphous In–Ga–Zn oxide (In:Ga:Zn = 3:2:1)", "defect": "one added H", "method": "Plane-wave PAW DFT in VASP 6.6.1, with the potentials In_d, Ga_d_GW, Zn, O and H, at 450 eV, in a periodic amorphous cell of about 72 metal atoms, made self-consistent at the one k-point (¼, ¼, ¼). Each run begins with a rough one in PBEsol, which in a charged cell gives a BRMIX warning, as it starts from neutral atoms. Every run is a single point at a structure that r²SCAN relaxed in our DFT code, in a cell that a learned potential had quenched. A defect's structure is a minimum from a search about one site. It needn't be the lowest there, nor its charge the stable one. The cell has one defect for about 100 O, and a uniform background cancels any charge. Its O are matched to the perfect film's by the least movement, which also names any vacant site, and a distance from the defect is from the nearest of that site and its H. r²SCAN and LAK are meta-GGAs, and HSE06 is a screened hybrid. A quadrupole coupling, as NMR sees it, is C_Q = eQV_zz/h, where V_zz is the largest principal value in size of the electric field gradient at the nucleus, with the atoms at rest and no spin. η is that tensor's asymmetry, from 0 to 1, and near 1 the sign of C_Q means little. Q is 2.85783 for ²H, −25.58 for ¹⁷O, 772 for ¹¹⁵In, 107 for ⁷¹Ga and 122 for ⁶⁷Zn, in mb (Pyykkö, Mol. Phys. 116, 1328, 2018), the last good to 8%. The cores are frozen, so their polarisation is left out. The atoms described are any H, any hydroxyl's O, the nearest metal to any H on metal and, where electrons are trapped, the nearby metal or pair of metals whose spheres gain most s electrons in r²SCAN. Beside an H, those must also match the metals that hold the electrons in our DFT code. If that leaves no O or no metal, the most changed one is added, which is that within 4 Å whose 1s level the defect moves most, up or down. In, Ga and Zn count as bonded to O within 2.65, 2.35 and 2.5 Å, and to H within 2.45, 2.2 and 2.25, and H to O within 1.3.", "film's_making": "The film is modelled by 8 cubic, periodic and stoichiometric cells of 174 atoms, with no surface and no hydrogen of their own. A learned potential cooled each from a melt, at 10 K/ps from 1,900 to 700 K, at no pressure. r²SCAN relaxed the cells to zero pressure, though a cube keeps a shear stress of about 1 GPa, and aged them: it put a vacancy (neutral, and +2) or a proton at each O, or a hydride beside each metal atom, relaxed, undid that and relaxed again, and kept any form that was over 0.04 eV lower with no O–O or metal–metal bond. A wider search can still find lower ones. A sputtered or ALD film isn't made so, and its structure may differ.", "known_errors": "Against PySCF's r²SCAN with all electrons in 11 small molecules, the gradients at In, Ga and Zn were on average 10 to 12% too small with the usual potentials, and 2 to 4% with semicore ones, which free the next s and p shells. With either they were about 4% too small at O, and 3% too large at H. In four cells of amorphous InGaZnO₄, semicore potentials raised In's by 10%, Ga's by 9% and Zn's by 4%. No value here is corrected for that. In five defects' cells with the usual potentials, a cutoff of 600 eV or four k-points moved an element's in r²SCAN by under 1% on average. No larger cell was tried, and no second code has repeated a film.", "lab_check": "Against seven measured couplings of Zn, Ga and O in crystalline oxides and hydroxides, r²SCAN's median miss was 20%, which misses our bar of 15%, LAK's 20% and HSE06's 18%. r²SCAN's were 20 to 26% too small at three Ga, 43% at the one Zn, and up to 17% too large at three O. With semicore potentials, which we tried afterwards, its median miss was 18%. We found none at In or H, or in a film.", "series": "Quadrupole couplings: added H atoms in amorphous In–Ga–Zn oxide (In:Ga:Zn = 3:2:1)", "cell": {"name": "cell 5, site 117", "atoms_with_no_defect": "In36 Ga24 Zn12 O102", "side_Å": 12.98, "film's_density_g/cm³": 6.15}, "charge": "−1", "hydrogen_is": "a hydroxyl", "atoms_within_4_Å_of_the_defect_or_described_below,_by_their_numbers_in_this_cell,_xyz_in_Å": "H 174: 0.00 0.00 0.00; O 113: -0.89 -0.26 0.29; O 148: 1.56 1.69 -0.26; Ga 47: -2.22 0.44 -1.19; O 117: -1.38 2.08 -0.69; In 10: -0.99 -2.14 1.29; In 0: -1.90 1.52 1.42; O 81: 0.27 -2.95 -0.12; O 173: 0.17 -0.48 -2.94; In 5: 1.87 1.42 1.88; O 76: -0.13 2.04 2.27; O 151: 2.78 -1.10 -0.94; O 86: 2.37 -0.62 2.04; O 91: -2.45 -1.19 -1.94; In 35: 0.38 3.36 -0.52; O 78: -0.24 -1.50 3.10; In 14: 1.55 -2.19 -2.20; O 85: -3.46 0.61 0.23; In 32: 3.21 1.06 -1.41; Ga 58: 3.34 -1.56 0.79; Ga 55: -1.36 -1.55 -3.42", "about_this_form": ["In r²SCAN this form's highest filled level lies over the conduction edge or within 0.3 eV of it, so in a larger cell the band may take its electrons.", "Its H is bonded as at charge +1, and metals nearby trap the two further electrons. Except in Ga-rich films with no In, such forms nearly always lie over their site's form at +1 in HSE06, even with the Fermi level at the conduction edge."], "nuclei": [{"nucleus": "²H of atom 174", "is": "a hydroxyl's H", "neighbours_(and_how_many_O_each_metal_has)": "nearest O at 0.973 and 2.31 Å; its O has Ga at 2.10 Å (5 O), In at 2.14 Å (5 O), In at 2.33 Å (6 O)", "C_Q_MHz": {"r²SCAN": 0.274, "LAK": 0.275, "HSE06": 0.275}, "η": {"r²SCAN": 0.03, "LAK": 0.03, "HSE06": 0.03}}, {"nucleus": "¹⁷O of atom 113", "is": "a hydroxyl's O", "neighbours_(and_how_many_O_each_metal_has)": "Ga at 2.10 Å (5 O), In at 2.14 Å (5 O), In at 2.33 Å (6 O); H at 0.973 Å", "from_the_defect_Å": 0.97, "in_the_perfect_film": "Ga at 2.02 Å (5 O), In at 2.09 Å (5 O), In at 2.12 Å (4 O), In at 2.35 Å (6 O)", "moved_from_there_Å": 0.17, "in_the_perfect_film_in_r²SCAN": {"C_Q_MHz": 3.13, "η": 0.97}, "C_Q_MHz": {"r²SCAN": -6.52, "LAK": -6.76, "HSE06": -6.47}, "η": {"r²SCAN": 0.46, "LAK": 0.4, "HSE06": 0.49}}, {"nucleus": "¹¹⁵In of atom 5", "is": "a metal with a share of the trapped electrons", "neighbours": "O at 2.11, 2.13 and 2.18 Å; nearest metal In at 2.88 Å", "from_the_defect_Å": 3.01, "in_the_perfect_film": "O at 2.04, 2.08, 2.10 and 2.12 Å; nearest metal In at 3.15 Å", "moved_from_there_Å": 1.42, "s_electrons_gained_in_r²SCAN": 0.18, "in_the_perfect_film_in_r²SCAN": {"C_Q_MHz": -241, "η": 0.89}, "C_Q_MHz": {"r²SCAN": 158, "LAK": 169, "HSE06": 174}, "η": {"r²SCAN": 0.32, "LAK": 0.19, "HSE06": 0.17}}], "other_atoms_within_4_Å": {"columns": "the atom (and its neighbours), its distance from the defect in Å, C_Q in MHz in the perfect film in r²SCAN, the same here in r²SCAN, LAK and HSE06, and η here in r²SCAN", "rows": ["O 148 (In3) 2.31 4.70 4.41 4.03 4.76 0.38", "Ga 47 (5 O) 2.56 -28.6 -27.2 -27.4 -28.4 0.36", "O 117 (In2GaZn) 2.59 -2.74 -2.63 -2.50 -2.74 0.59", "In 10 (5 O) 2.69 -293 -315 -313 -332 0.86", "In 0 (6 O) 2.81 -209 248 247 261 0.65", "O 81 (In3Ga) 2.96 -2.04 -2.32 -2.16 -2.45 0.69", "O 173 (InGa2) 2.98 -3.88 3.96 -3.71 4.16 0.99", "O 76 (In3) 3.05 5.29 5.54 5.11 5.78 0.54", "O 151 (In2Ga) 3.14 5.34 6.06 5.58 6.36 0.44", "O 86 (InGaZn) 3.18 3.91 4.80 4.39 5.03 0.45", "O 91 (Ga2Zn) 3.35 5.74 5.86 5.50 6.06 0.17", "In 35 (5 O) 3.42 223 286 284 300 0.85", "O 78 (InGaZn) 3.45 -4.54 -5.57 -5.34 -5.77 0.80", "In 14 (6 O) 3.47 -213 -231 -230 -244 0.69", "O 85 (In2Ga2) 3.52 -2.22 -2.29 -2.20 -2.37 0.54", "In 32 (5 O) 3.66 -315 -296 -293 -313 0.26", "Ga 58 (4 O) 3.77 12.9 15.3 15.4 15.8 0.19", "Ga 55 (5 O) 3.99 -11.1 -10.9 -11.0 -11.4 0.28"]}, "run_times": ["r²SCAN ground state, with core levels and field gradients, in VASP, 2 runs (174 to 175 atoms): 596 to 741 s each on 16 vCPUs (AMD EPYC, Intel Xeon).", "LAK ground state, with core levels and field gradients, in VASP (175 atoms): 829 s on 16 vCPUs (AMD EPYC).", "HSE06 ground state, with core levels and field gradients, in VASP (175 atoms): 2,917 s on 16 vCPUs (Intel Xeon)."]}